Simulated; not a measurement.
{"formula": "Zr2Pd2Au", "space_group": "Cmcm", "property": "orbital make-up of the electronic states", "method": {"name": "r²SCAN, with Löwdin's projections of the states", "program": "our DFT code", "known_error": "In our tests on 61 crystals, our DFT code and VASP agreed within 0.05 eV on a centre and 1 point on a share nine times in ten, but another choice of orbitals often changes a share by 10 to 60% of itself, and typically moves a centre by 0.1 eV, or by 0.3 for an early metal's d and 0.7 for a metal's p."}, "notes": ["Our DFT code projects the states on free atoms' orbitals, made orthogonal by Löwdin's method, and our own script averages over energy, so counts and shares are approximate.", "A shell's centre is the mean energy of the middle 80% of its filled states, over all its element's atoms, and its marks are the means around their 10% and 90% points. Its count includes its share of the bonds, so a formally empty shell has one too.", "Energies are from the Fermi level, and states are counted down to −12 eV, or −17 for Zr 4d. A shell may have gaps between its marks, so its centre is a mean and needn't be a level. Weight in a distant band can pull a mark far out, and the centre too.", "Densities of states are of both spins, and are converged to about 5%, except beside narrow peaks and in dips. Those at the Fermi level are averaged over about 0.1 eV, so beside a steep edge they take in its tail.", "The rest of the states lies in shells that aren't named, such as most elements' outer s, or in no orbital, as between the atoms. Most metals' empty p shells aren't projected on, so their neighbours' counts and shares take in part of that weight.", "These states are calculated without spin–orbit coupling, which would split Au 5d."], "values": {"filled_shells": {"Zr 4d": {"electrons_per_atom": 3.0, "centre_eV": -2.58, "lower_mark_eV": -5.6, "upper_mark_eV": -0.3}, "Pd 4d": {"electrons_per_atom": 9.2, "centre_eV": -3.57, "lower_mark_eV": -4.9, "upper_mark_eV": -2.3}, "Au 5d": {"electrons_per_atom": 9.5, "centre_eV": -5.26, "lower_mark_eV": -6.0, "upper_mark_eV": -3.6}}, "states_at_the_fermi_level_per_eV_per_atom": 0.57, "mean_states_per_eV_per_atom_in_ranges_from_the_fermi_level": {"−1.5 to 0 eV": 0.57, "−0.3 to 0 eV": 0.61, "0 to 0.3 eV": 0.56, "0 to 1.5 eV": 0.7}, "shares_at_the_fermi_level_percent": {"Zr 4d": 62, "Pd 4d": 8, "Au 5d": 6, "the rest": 24}, "states_at_the_fermi_level_per_eV_per_atom_of_its_element": {"Zr 4d": 0.89, "Pd 4d": 0.11, "Au 5d": 0.18}}, "structure": {"cell": {"a": 14.987, "b": 4.981, "c": 4.907}, "sites": [["Zr", "8g", 0.1133, 0.2353, 0.25], ["Pd", "8g", 0.1982, 0.7271, 0.25], ["Au", "4c", 0, 0.7049, 0.25]], "relaxed_in": "r²SCAN", "starting_structure": "a calculated one, made by putting other elements into a structure from the Materials Project or the Crystallography Open Database and relaxing it with the learned potential PET-OMat"}, "ground_state": {"method": "r²SCAN", "program": "our DFT code", "energy_above_hull_meV_per_atom": 37, "magnetic_order": "none"}, "notes_on_the_results": {"notes": ["Within 1.5 eV of the Fermi level the density of states, per eV and atom and averaged over about 0.1 eV, is highest (0.96) at +0.55 eV. Within 1.5 eV of the Fermi level it is lowest (0.50) at −1.10 eV."]}, "run_times": {"this_property": ["Our DFT code, r²SCAN single point with density of states (10 atoms, 448 k-points, 14×14×14 k-mesh for the density of states): 37 s on 16 vCPUs (AMD EPYC)."]}}